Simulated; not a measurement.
{"step": "CH3C(CH2)CH2* → tmm* + H*", "abbreviations": {"tmm": "trimethylenemethane, C4H6"}, "face": "NiAl(100)", "about": "Part of a network of reactions for the thermal atomic layer deposition of NiAl on itself. The slab was cut from the crystal at rev-vdW-DF2's lattice (a = 2.881 Å), and is 8.6 Å thick, with its lowest 57% of atoms held and Al outermost. In rev-vdW-DF2 its surface energy is 26% above that of the lowest face that was tried, (110), at chemical potentials midway between those of the film's equilibria with its two neighbouring solids. In rev-vdW-DF2's tests of this slab with Cl, CO and an adatom, a finer k-mesh than the energies' moved an energy of adsorption by up to 0.02 eV (1.4%), a wider cell (where the site was the same) by 0.007 eV (0.4%), and more held layers by 0.03 eV (1.9%), where the percentages are of those energies' mean size.", "method": "Plane-wave PAW DFT in our DFT code. rev-vdW-DF2 made the structures and vibrations, from starts that learned potentials proposed, and r²SCAN+rVV10, optB88-vdW and RPBE are single points on those structures. optB88-vdW is close kin to rev-vdW-DF2, so their agreement shows little, and RPBE has no dispersion, so it binds large fragments too weakly. A star marks what is adsorbed. Each fragment is alone in its cell on a clean face, where a film that grows is crowded and rough. Energies are electronic, with no zero-point energy unless they say so. The slab is Al48Ni36, with its lowest 48 atoms held, in a cell of 1.00 nm² by 25 Å, with a dipole correction. Its k-mesh is 2×2 shifted for structures and 3×3 shifted for energies, which are extrapolated from a Gaussian smearing of 0.2 eV. Each energy had a search for lower electronic states. rev-vdW-DF2's also tested for a magnet, and the other methods have spin only where it found one. Wavenumbers are with the slab held still, so by the reduced mass the stretch of a bond to one of its atoms is too low, by up to about half where that atom is much the lighter. Reactants and products are each at their lowest found, and apart, from runs that aren't among those timed here. Atoms count as bonded within 1.22 times the sum of their covalent radii plus 0.1 Å, and hollows of different stacking aren't told apart.", "search": "The learned potential PET-MAD began 18 scans and 40 guesses with the bonds half made, and refined the lowest, which it also tried at 24 other places. Another learned potential climbed from 32 copies of the lowest tops. DFT tried 2 of the lowest paths, and a lower one may exist. Moves between sites and conformers are taken to be faster than the step. One calculator jumped between all these structures, which is the likely cause of any warning on its trajectory's energy.", "known_errors": ["Against 15 barriers of small molecules on Ru, Rh, Ir and NiAl, derived from measurements (three are those of functionals that match molecular beams, one of them RPBE), the mean absolute error was 0.41 eV (46% of the mean size) in rev-vdW-DF2, 0.50 (55%) in r²SCAN+rVV10, 0.35 (39%) in optB88-vdW and 0.16 (18%) in RPBE. On average rev-vdW-DF2 put the 7 from the gas 0.56 eV (77%) too low, the 5 splittings on the surface 0.29 eV (31%) too low and the 3 recombinations 0.28 eV (22%) too high. In rev-vdW-DF2, 29 differences between them of over 0.2 eV (0.87 on average) were 58% off, and 86% had the right sign. So rev-vdW-DF2 missed our pass mark (0.2 eV and 25%, with differences under 50% off and 85% right in sign). RPBE met it. Trends between faces are barely tested. No measured case had a halogen, a precursor or a large ligand, or was on Mo or a silicide.", "A random 162 steps were searched again on PET-MAD alone, about three times as hard and from another seed. In rev-vdW-DF2 its top was over 0.1 eV lower (about 14% of a typical barrier) in 24, and that much higher in 11. Only 10 of the lower ones were converged saddles that lead to the products, and those were at most 0.5 eV lower.", "As a test of the program alone, VASP made r²SCAN+rVV10 single points on the same structures for 1099 steps of smaller fragments without spin. Its barriers differed from our DFT code's by a mean 0.004 eV (0.6% of their mean size), and by at most 0.03."], "outcome": "The top is a saddle that was converged on DFT's forces, with a negative curvature along its mode. DFT relaxations from its two sides gave the structures before and after it. Those could stop at 0.05 eV/Å, so either may be a shelf and no true minimum.", "top_above_the_reactants_eV": {"rev-vdW-DF2": 0.82, "r²SCAN+rVV10": 0.86, "optB88-vdW": 0.82, "RPBE": 0.81, "range": "0.05 eV, 6% of their mean size (0.04 eV without RPBE)"}, "reaction_energy_eV": {"rev-vdW-DF2": -0.64, "r²SCAN+rVV10": -0.78, "optB88-vdW": -0.65, "RPBE": -0.55, "range": "0.23 eV, 35% of their mean size (0.14 eV without RPBE)", "signs": "agree"}, "rates": {"about": "By transition-state theory, at kT/h over the highest in free energy of the top and the two sides, with no tunnelling, diffusion or count of equivalent paths. Where two fragments meet, a constant is per site, and is to be multiplied by both coverages. The adsorbate's atoms vibrate harmonically on a rigid slab, with imaginary modes and those under 50 cm⁻¹ raised to that, which understates the entropy of what is loosely bound.", "°C": [200, 300, 400], "forward": {"rev-vdW-DF2_zero_point_change_to_the_top_eV": -0.15, "rev-vdW-DF2_prefactor_over_the_top_at_300_°C_per_s": "8.2e+12", "log10_rate_constant_per_s": {"rev-vdW-DF2": [5.7, 7.0, 7.9], "r²SCAN+rVV10": [5.3, 6.7, 7.6], "optB88-vdW": [5.7, 7.0, 7.9], "RPBE": [5.8, 7.1, 8.0], "range": [0.5, 0.4, 0.4], "range_without_RPBE": [0.4, 0.3, 0.3]}}, "backward": {"rev-vdW-DF2_zero_point_change_to_the_top_eV": -0.06, "rev-vdW-DF2_prefactor_over_the_top_at_300_°C_per_s": "1.1e+13", "log10_rate_constant_per_s": {"rev-vdW-DF2": [-1.9, 0.7, 2.6], "r²SCAN+rVV10": [-3.9, -0.9, 1.2], "optB88-vdW": [-2.1, 0.5, 2.4], "RPBE": [-0.9, 1.6, 3.3], "range": [3.0, 2.5, 2.1], "range_without_RPBE": [2.0, 1.6, 1.4]}}}, "in_rev-vdW-DF2": {"apart": {"CH3C(CH2)CH2*": "C to 1 Al (×3)", "tmm*": "C to 1 Al (×3)", "H*": "H to 1 Al"}, "along_the_path": {"before": {"eV_against_the_top_on_the_structures_mesh": -0.68, "parting_C8–H9_Å": 1.1, "bonded": "C to 1 Al (×2)"}, "top": {"eV_against_the_top_on_the_structures_mesh": 0.0, "parting_C8–H9_Å": 1.63, "bonded": "C to 1 Al (×2); H to 1 Al"}, "after": {"eV_against_the_top_on_the_structures_mesh": -1.22, "parting_C8–H9_Å": 2.9, "bonded": "C to 1 Al (×3); H to 1 Al"}}, "at_the_top": {"bonds_to_the_slab_Å": {"C1–Al(s)": [2.07], "C5–Al(s)": [2.08], "H9–Al(s)": [1.75]}, "own_bonds_Å": {"C1–C4": 1.47, "C4–C5": 1.46, "C4–C8": 1.39}, "bader_charge_e": -1.63, "bader_charges_e": {"C1": -0.58, "C4": 0.01, "C5": -0.56, "C8": -0.07}, "work_function_eV": {"clean": 4.22, "with_it": 4.13}, "largest_move_of_a_slab_atom_Å": 0.19, "wavenumbers_cm-1": "878i 105 115 132 268 366 371 414 445 505 611 629 703 748 854 874 933 973 991 1018 1064 1173 1287 1360 1392 1424 1497 2920 2928 2999 3008 3026 3111", "structure_Å": "C1 0.00 0.00 2.23; H2 -0.80 0.70 2.53; H3 0.95 0.35 2.66; C4 -0.33 -1.39 2.61; C5 -1.63 -1.92 2.23; H6 -1.87 -2.88 2.70; H7 -2.46 -1.21 2.37; C8 0.65 -2.28 3.05; H9 0.94 -3.21 1.74; H10 0.34 -3.20 3.56; H11 1.66 -1.93 3.28; Al(s) 0.05 0.23 0.18; Al(s) -1.61 -2.16 0.16; Al(s) 0.85 -3.75 0.08"}}, "run_times": ["a search for a fragment's poses with the learned potential PET-MAD (95 atoms): 434 s on 16 vCPUs (AMD EPYC).", "a search for a step's saddles with the learned potential PET-MAD (95 atoms): 1,230 s on 16 vCPUs (Intel Xeon).", "rev-vdW-DF2 search for a saddle and its ends in our DFT code, with the learned potential PET-MAD choosing the steps (95 atoms): 491 s on 16 vCPUs (AMD EPYC).", "rev-vdW-DF2 relaxation of a slab in our DFT code (84 atoms): 53 s on 16 vCPUs (Intel Xeon).", "rev-vdW-DF2 single point on a slab in our DFT code, with a search for lower electronic states, 3 runs (84 to 95 atoms): 25 to 516 s each on 16 vCPUs (AMD EPYC, Intel Xeon).", "r²SCAN+rVV10 single point on a slab in our DFT code, with a search for lower electronic states, 2 runs (84 to 95 atoms): 115 to 214 s each on 16 vCPUs (AMD EPYC, Intel Xeon).", "optB88-vdW single point on a slab in our DFT code, with a search for lower electronic states, 2 runs (84 to 95 atoms): 37 to 170 s each on 16 vCPUs (AMD EPYC, Intel Xeon).", "RPBE single point on a slab in our DFT code, with a search for lower electronic states, 2 runs (84 to 95 atoms): 31 to 58 s each on 16 vCPUs (AMD EPYC, Intel Xeon).", "searches for saddles and their ends with a learned potential, and not DFT (95 atoms): 14 s on one shared H100.", "rev-vdW-DF2 force constants of an adsorbate by finite differences in our DFT code, 2 runs (95 atoms): 355 to 371 s each on 16 vCPUs (AMD EPYC)."]}